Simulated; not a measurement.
{"formula": "HfAu2Zn3", "space_group": "P6/mmm", "property": "electric field gradients and quadrupole couplings", "method": {"name": "r²SCAN", "program": "dft", "known_error": "These runs use's own PAW data, which differ from the ground state's."}, "notes": ["The gradients are for atoms at rest. Vzz is the tensor's principal value of largest size. A coupling is the size of eQVzz/h, for the isotope's tabulated quadrupole moment Q (Stone, IAEA, INDC(NDS)-0833, 2021).", "Spin–orbit coupling is left out, which can move the gradients at and beside Hf and Au. In our tests it moved some heavy elements' by next to nothing, and Bi's in Bi₂Se₃ by over half."], "caution": "Some of these results are doubtful; see the notes after them.", "structure": {"cell": {"a": 5.1, "c": 4.432}, "sites": [["Hf", "1a", 0, 0, 0], ["Au", "2c", "1/3", "2/3", 0], ["Zn", "3g", 0.5, 0, 0.5]], "relaxed_in": "r²SCAN", "starting_structure": "a calculated one from the Alexandria database"}, "values": {"sites": {"Hf": {"Vzz_1e21_V_per_m2": 22.5, "asymmetry": 0.0, "isotope": "177Hf", "quadrupole_coupling_size_MHz": 1835, "highest_NQR_line_MHz": 393}, "Au": {"Vzz_1e21_V_per_m2": -9.64, "asymmetry": 0.0, "Vzz_axis": "along c", "isotope": "197Au", "quadrupole_coupling_size_MHz": 128, "highest_NQR_line_MHz": 63.8}, "Zn": {"Vzz_1e21_V_per_m2": 3.15, "asymmetry": 0.5, "isotope": "67Zn", "quadrupole_coupling_size_MHz": 9.3, "highest_NQR_line_MHz": 2.67}}}, "ground_state": {"method": "r²SCAN", "program": "dft", "energy_above_hull_meV_per_atom": 77, "magnetic_order": "none"}, "notes_on_the_results": {"notes": ["By Löwdin's projections in the DFT code, Au's d orbitals hold 9.64 electrons, and dxy + dx²−y² − (dxz + dyz)/2 − dz² is −0.06, with z along the axis of Vzz. These counts move charge from anions to cations, so they compare only between sites with like neighbours, and to about 0.03 electron. A positive imbalance makes Vzz more positive, but uneven p orbitals, which aren't counted, often outweigh it.", "The gradient at Au is less sure than the known error says. Those of linear gold(I) were 11 to 38% too small, and those of square-planar gold(III) up to 1.9 mm/s off, most of all where the measured one is near zero.", "At Hf and Zn, a coarser mesh of k-points may change the gradient by up to a quarter, or by 0.04 × 10²¹ V/m² where it is small."]}, "run_times": {"this_property": ["r²SCAN single point with electric field gradients (6 atoms, 4,864 k-points): 50 s on 4 vCPUs (Intel Xeon).", "r²SCAN single point with electric field gradients on a coarser k-mesh as a check (6 atoms, 2,366 k-points): 18 s on 4 vCPUs (Intel Xeon).", "r²SCAN single point (6 atoms, 1,100 k-points): 11 s on 4 vCPUs (Intel Xeon).", "Together these used 5.3 vCPU-minutes."]}}